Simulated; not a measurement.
{"formula": "TaRuIrZn", "space_group": "F-43m", "property": "relaxed structure and formation energy", "method": {"name": "r²SCAN", "program": "dft", "known_error": "On alloys and other crystals with few anions or none in our tests, it missed measured formation enthalpies by 0.05 eV per atom and volumes by 1.5% on average. Its competing phases and elements may have used one too. Put on one zero, their energies agreed within 0.13 meV per atom in nine of ten, but about one magnetic run in fifty ended in another state."}, "notes": ["A learned potential took the relaxation's first steps, and DFT finished it. No distortion of lower symmetry was looked for, except any that an order of spins or orbitals brings, so the crystal may be unstable against one.", "The values with spin–orbit coupling rest on a further run, with no atom moved. All the others leave it out.", "The hull is built from a list of measured and predicted phases of these elements, in the same method. Most of those were relaxed by a learned potential and then loosely by DFT, which in a few left the potential's cell as it was.", "In our tests the cohesive energies of 22 transition metals missed by 0.4 eV per atom on average, and a compound carries its elements' errors in proportion.", "The states at the Fermi level are averaged over about 0.1 eV.", "The formation energy is relative to bcc Ta, hcp Ru, fcc Ir and hcp Zn.", "Our list of phases has no other structure of this formula, so none was compared."], "structure": {"cell": {"a": 6.162}, "sites": [["Ta", "4a", 0, 0, 0], ["Ru", "4c", 0.25, 0.25, 0.25], ["Ir", "4d", 0.75, 0.75, 0.75], ["Zn", "4b", 0.5, 0.5, 0.5]], "relaxed_in": "r²SCAN", "before_relaxation": {"source": "a calculated one from the Open Quantum Materials Database", "space_group": "F-43m", "cell": {"a": 6.206}, "sites": [["Ta", "4a", 0, 0, 0], ["Ru", "4c", 0.25, 0.25, 0.25], ["Ir", "4d", 0.75, 0.75, 0.75], ["Zn", "4b", 0.5, 0.5, 0.5]]}}, "values": {"formation_energy_eV_per_atom": -0.592, "energy_above_hull_meV_per_atom": 0, "cohesive_energy_eV_per_atom": 6.3, "band_gap_eV": 0.0, "states_at_fermi_level_per_eV_per_atom": 0.06, "unenhanced_sommerfeld_coefficient_mJ_per_K2_per_mol_of_atoms": 0.15, "density_g_per_cm3": 15.32, "volume_Å3_per_atom": 14.62, "magnetic_order": "none", "formation_energy_with_spin_orbit_eV_per_atom": -0.593, "band_gap_with_spin_orbit_eV": 0.0, "states_at_fermi_level_with_spin_orbit_per_eV_per_atom": 0.07, "dimensions_of_bonding": 3, "is_polar": false, "nearest_neighbours_Å": {"Ru–Zn": 2.67, "Ta–Ir": 2.67, "Ta–Ru": 2.67}, "neighbours": {"Ta": "4 Ru at 2.67 Å, 4 Ir at 2.67 Å and 6 Zn at 3.08 Å", "Ru": "4 Ta at 2.67 Å, 4 Zn at 2.67 Å and 6 Ir at 3.08 Å", "Ir": "4 Ta at 2.67 Å, 4 Zn at 2.67 Å and 6 Ru at 3.08 Å", "Zn": "4 Ru at 2.67 Å, 4 Ir at 2.67 Å and 6 Ta at 3.08 Å"}, "lowest_mixture_of_other_formulas": [{"formula": "TaIr2Zn", "space_group": "I4/mmm", "share_of_atoms": 0.5, "formation_energy_eV_per_atom": -0.64, "structure_is_from": "Alexandria"}, {"formula": "TaRu2Zn", "space_group": "P4/mmm", "share_of_atoms": 0.5, "formation_energy_eV_per_atom": -0.408, "structure_is_from": "OQMD"}], "energy_above_that_mixture_meV_per_atom": -68}, "notes_on_the_results": {"notes": ["The relaxed crystal is itself among the listed phases, one from Alexandria.", "No lower state came from starting with parallel spins.", "It has no gap, as the valence and conduction bands overlap, by at least 0.29 eV.", "With spin–orbit coupling it has no gap, as the valence and conduction bands overlap by at least 0.26 eV. Without it there is none, as they overlap by at least 0.29 eV. The two overlaps come from different k-points, so a change in them needn't all be the coupling's."]}, "run_times": {"relaxation_and_ground_state": ["The learned potential PET-MAD, first guess at the structure, which DFT may not use (4 atoms): 12 s on 4 vCPUs (AMD EPYC).", "r²SCAN single point, 4 runs (4 atoms): from 6 s (6×6×6 k-mesh, spin-polarised) to 8 s (8×8×8 k-mesh, spin-polarised, light settings) on 4 vCPUs (AMD EPYC), summing to 28 s.", "r²SCAN relaxation, 2 runs (4 atoms): 10 s (9×9×9 k-mesh, 5 steps) and 17 s (15×15×15 k-mesh, 3 steps) on 4 vCPUs (AMD EPYC).", "r²SCAN single point with band energies, 3 runs (4 atoms, 9×9×9 k-mesh): from 5 s (bands at 8 k-points) to 15 s (bands at 376 k-points) on 4 vCPUs (AMD EPYC), summing to 30 s.", "r²SCAN single point with density of states (4 atoms, 13×13×13 k-mesh): 12 s on 4 vCPUs (AMD EPYC).", "r²SCAN+SOC single point with density of states (4 atoms, 13×13×13 k-mesh): 14 s on 16 vCPUs (AMD EPYC).", "r²SCAN+SOC single point with band energies (4 atoms, 13×13×13 k-mesh, bands at 8 k-points): 19 s on 4 vCPUs (AMD EPYC).", "Together these used 12 vCPU-minutes."]}}